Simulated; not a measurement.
{"formula": "Pb2Sb2S5", "space_group": "Pnma", "property": "effective masses", "method": {"name": "r²SCAN+rVV10 without spin–orbit coupling or phonons, as the bare bands' conductivity masses, averaged over each edge's carriers at 300 K", "program": "The DFT code and BoltzTraP2 26.3.1", "known_error": "In our tests against HSE06 with spin–orbit coupling, r²SCAN's mean masses were 8% off for the electrons of 12 semiconductors and 13% off for the holes of nine, which were mostly too light."}, "notes": ["A carrier's mass is the harmonic mean over directions.", "The distance to the next band is the least at one k-point, among the states within 0.1 eV of the edge.", "Spin–orbit coupling on its heavy atoms can change the masses markedly.", "Coordinates of k are in the reciprocal axes of the conventional cell.", "The remaining notes are on the crystal's structure and ground state.", "With spin–orbit coupling a gap in r²SCAN+rVV10 is usually too narrow, so it needn't be nearer the real one than the gap without."], "caution": "The crystal's structure or ground state is in some doubt; see the notes after the results.", "structure": {"cell": {"a": 19.929, "b": 3.984, "c": 11.377}, "sites": [["Pb", "4c", 0.0958, 0.25, -0.0055], ["Pb", "4c", 0.2082, 0.25, 0.327], ["Sb", "4c", 0.3687, 0.25, 0.1158], ["Sb", "4c", 0.4718, 0.25, 0.7939], ["S", "4c", 0.0778, 0.25, 0.4281], ["S", "4c", 0.1691, 0.25, 0.744], ["S", "4c", 0.2659, 0.25, 0.0039], ["S", "4c", 0.3686, 0.25, 0.6801], ["S", "4c", 0.4807, 0.25, 0.3639]], "relaxed_in": "r²SCAN+rVV10", "starting_structure": "a calculated one from the Materials Project"}, "values": {"electron_mass_mₑ": 0.46, "electron_masses_by_direction_mₑ": {"along b": 0.19, "along c": 1.2, "along a": 2.6}, "electron_density_of_states_mass_mₑ": 0.99, "effective_density_of_conduction_states_at_300_K_per_cm3": 2.5e+19, "conduction_bottom_at": "near k = (0, 0, 0.33)", "distance_to_the_next_conduction_band_eV": 0.0, "hole_mass_mₑ": 0.82, "hole_masses_by_direction_mₑ": {"along b": 0.46, "along c": 0.79, "along a": 4.7}, "hole_density_of_states_mass_mₑ": 1.3, "effective_density_of_valence_states_at_300_K_per_cm3": 3.5e+19, "valence_top_at": "near k = (0.26, 0, 0)", "distance_to_the_next_valence_band_eV": 0.0}, "ground_state": {"method": "r²SCAN+rVV10", "program": "dft", "energy_above_hull_meV_per_atom": 8, "magnetic_order": "none"}, "notes_on_the_results": {"notes": ["The remaining notes are on the crystal's structure and ground state.", "The ground state's band edges weren't searched for again with spin–orbit coupling, so its gap with that may be too wide.", "Spin–orbit coupling narrows the gap in r²SCAN+rVV10 little, if at all. In our tests on such compounds of Pb, Bi or Po, that gap was typically 20 to 30% narrower than HSE06's, which may itself be too wide."]}, "run_times": {"this_property": ["r²SCAN+rVV10 single point with band energies, 6 runs (36 atoms, 10 k-points): from 13 s (bands at 22 k-points) to 3.5 min (bands at 320 k-points) on 16 vCPUs, summing to 9.4 min.", "r²SCAN+rVV10 single point with band energies (36 atoms, 10 k-points, bands at 1 k-point): 26 s on 4 vCPUs (AMD EPYC).", "BoltzTraP2, band interpolation and Boltzmann transport (36 atoms, 12 bands, 449 irreducible k-points): 8 s on 4 vCPUs (Intel Xeon).", "Together these used 2.5 vCPU-hours."]}}